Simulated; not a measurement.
{"formula": "HgCr2S4", "space_group": "Fd-3m", "property": "the optical frequencies, with the atoms that move in each", "method": {"name": "lattice dynamics at Γ, starting from the crystal as relaxed in r²SCAN+D3", "program": "our DFT code", "run_in": "r²SCAN+D3", "as_run": ["Our DFT code calculated the vibrations at Γ from displacements in r²SCAN+D3, for the relaxed crystal, in its magnetic order."], "in_general": "The harmonic frequencies at the zone centre of the primitive cell are calculated in the ground state's own method and magnetic order, for a metal or an insulator. They leave out the longitudinal shift, anharmonicity and the rest of the zone, so they can't show that a crystal is stable. Against 15 or more crystals' measurements, r²SCAN's and HSE06's highest frequency was typically 2 or 3% off, more if soft. Our DFT code gives the force constants, or VASP the forces on displaced atoms, from which our own scripts take them. The scripts impose the crystal's symmetry and the acoustic sum rule, and find the modes."}, "notes": ["Our DFT code calculated the vibrations at Γ from displacements in r²SCAN+D3, for the relaxed crystal, in its magnetic order."], "caution": "Some of these results are doubtful; see the notes after them.", "values": {"lowest_optical_vibration_at_Γ_in_cm⁻¹": 66, "highest_vibration_at_Γ_without_the_longitudinal_shift_in_cm⁻¹": 392}, "structure": {"origin_choice": 2, "cell": {"a": 10.236}, "sites": [["Hg", "8a", 0.125, 0.125, 0.125], ["Cr", "16d", 0.5, 0.5, 0.5], ["S", "32e", 0.2656, 0.2656, 0.2656]], "relaxed_in": "r²SCAN+D3", "starting_structure": "a calculated one from the Materials Project"}, "notes_on_the_results": {"notes": ["Optical vibrations at Γ in cm⁻¹, each with the element that has the largest share of its kinetic energy: 66 (×3, 97% Hg), 75 (×3, 47% Hg), 131 (×3, 55% Cr), 208 (×2, 76% Cr), 239 (×3, 64% Cr), 239 (×3, 100% S), 257 (×2, 100% S), 274 (×3, 99% S), 302 (×2, 76% S), 304 (×3, 55% S), 308 (86% Cr), 326 (×3, 52% Cr), 340 (×3, 98% S), 367 (×3, 65% S), 386 (86% S), 392 (100% S). In a polar crystal these are the transverse frequencies.", "Each element's frequency in cm⁻¹, if one of its atoms moved in every primitive cell, all in step, with the other atoms held, as a root mean square over sites and directions: Hg 85, Cr 256 and S 286. The root mean square of all the frequencies at Γ, with the three acoustic ones as zero, is 258 cm⁻¹."], "on_the_method": {"caveats": ["D3's coefficients change steeply with this crystal's size, which may have given it a false cell, energy, modulus or magnetic order."]}}, "run_times": {"this_calculation": ["Our DFT code, r²SCAN+D3 finite-difference Γ-point phonons with their ground state (14 atoms, 5×5×5 k-mesh, spin-polarised): 50 s on 16 vCPUs (AMD EPYC)."]}}